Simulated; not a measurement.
{"formula": "MgGaGe", "space_group": "R-3m", "property": "optical response and colour of a metal", "method": {"name": "r²SCAN", "program": "dft", "known_error": "In our tests on 21 metals, its reflectance near 633 nm missed the measured one by 4 percentage points in the median, but by 19 to 28 in copper, TiN and AuAl₂, and in an earlier test by 38 in VN."}, "notes": ["The spectrum is that of independent particles, without local fields or spin–orbit coupling. The free electrons' damping isn't calculated, but taken as 0.1 eV. The transitions between bands are smeared by 0.1 eV, and their lifetimes, which would smooth peaks and dips, are left out.", "A reflectance is a flat surface's at normal incidence, and the colour is that of its mirror reflection in daylight. They and ε are means over polarisations. The film is free-standing and has that mean ε, and the sunlight is AM1.5G. The sphere is far smaller than the wavelength, and a value for a range is a mean over photon energy. The dip is the lowest clear local minimum from 390 to 750 nm, and its place is only rough.", "The lowest plasmon is taken as the first energy at which ε₁ rises through zero with an ε₂ under 2, or under 5 if that zero is sharp. The strongest peak of energy loss can lie far higher. Over 8 eV ε₁ often grazes zero, so the plasmon can be many eV wide, and another zero could have counted. Its energy hasn't been tested against measurement."], "values": {"unscreened_plasma_energy_of_free_electrons_eV": 4.83, "least_unscreened_plasma_energy_over_polarisations_eV": 2.96, "polarisation_of_plasmon_and_onset": "across c", "lowest_plasmon_eV": 13.93, "interband_onset_eV": null, "reflectance_percent": {"450 nm": 66, "550 nm": 60, "633 nm": 56, "650 nm": 56}, "permittivity_at_633_nm": {"ε1": 5.8, "ε2": 29}, "dip_in_reflectance": {"wavelength_nm": 660, "reflectance_percent": 55}, "interband_ε2": {"0.5 eV": 7.7, "0.75 eV": 19, "1 eV": 25, "1.25 eV": 49, "1.5 eV": 38, "2 eV": 30, "3 eV": 19, "5 eV": 4.7}, "colour_CIELAB": {"L*": 82, "a*": -1, "b*": -5, "C*": 5}, "sunlight_absorbed_by_an_opaque_piece_percent": 39, "daylight_through_a_10_nm_film_percent": 13, "width_of_hyperbolic_range_eV": 0.0, "absorption_of_a_small_sphere_in_water_um2_per_um3": {"400 to 700 nm": 8.6, "700 to 1350 nm": 3.4}, "mean_interband_ε2_from_800_to_2500_nm": 30}, "structure": {"cell": {"a": 4.686, "c": 19.811}, "sites": [["Mg", "6c", 0, 0, 0.1153], ["Ga", "6c", 0, 0, 0.3811], ["Ge", "6c", 0, 0, 0.2529]], "relaxed_in": "r²SCAN", "starting_structure": "a calculated one from the Alexandria database"}, "ground_state": {"method": "r²SCAN", "program": "dft", "energy_above_hull_meV_per_atom": 127, "magnetic_order": "none"}, "notes_on_the_results": {"notes": ["The free electrons' plasma energy is 4.83 eV (5.5 across c and 3.0 along c). The plasmon is given for light polarised across c, where the crystal conducts best. That polarisation's ε₁ first rises through zero at 0.75 eV, but with an ε₂ of 34 that is too damped to count as a plasmon. The lowest zero that is sharp, or has little loss, is the plasmon at 13.93 eV.", "Up to 8 eV, the mean ε₂ of the transitions between bands has local peaks of 52 at 1.3 eV and 32 at 2.2 eV. For light polarised across c, the ε₂ of the transitions between bands is already over 1 at 0.3 eV, the lowest energy that is looked at, so no onset is given. A clear window, in which it stays under 1 just above the plasmon, is looked for only where the plasmon lies under 5 eV.", "At 633 nm, by axis, ε is 5.3 + 34i across c and 7.0 + 20i along c. Depending on the polarisation, it reflects 60% across c and 49% along c, a contrast of 10 points by the unrounded values.", "The absorption of a small sphere of it in water has no strong, clear peak between 0.5 and 5 eV, but rises to 64 μm² per μm³ by 5 eV. The sphere's plasmon needs ε₁ near −3.5 and a small ε₂.", "From 2.15 eV to 3.58 eV, ε₁ is negative for one polarisation and positive for another, and that is the widest of several such stretches. But to count as hyperbolic it has to be larger in size than ε₂ in both, and no such range is 0.05 eV wide. Within that stretch it comes nearest at 2.57 eV, where ε is −18 + 32i across c and 11 + 19i along c."]}, "run_times": {"this_property": ["r²SCAN single point with independent-particle optics (6 atoms, 500 k-points, 75 bands, k·p interpolation between the k-points): 97 s on 4 vCPUs (Intel Xeon)."]}}